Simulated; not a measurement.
{"formula": "YFeAl2", "space_group": "Cmcm", "property": "optical response and colour of a metal", "method": {"name": "r²SCAN", "program": "dft", "known_error": "In our tests on 21 metals, its reflectance near 633 nm missed the measured one by 4 percentage points in the median, but by 19 to 28 in copper, TiN and AuAl₂, and in an earlier test by 38 in VN."}, "notes": ["The spectrum is that of independent particles, without local fields or spin–orbit coupling. The free electrons' damping isn't calculated, but taken as 0.1 eV. The transitions between bands are smeared by 0.1 eV, and their lifetimes, which would smooth peaks and dips, are left out.", "A reflectance is a flat surface's at normal incidence, and the colour is that of its mirror reflection in daylight. They and ε are means over polarisations. The film is free-standing and has that mean ε, and the sunlight is AM1.5G. The sphere is far smaller than the wavelength, and a value for a range is a mean over photon energy.", "These are the figures of the magnetic order that is given, and can change much with that order. The plasma energy and colour can be far off if the moments are false.", "The lowest plasmon is taken as the first energy at which ε₁ rises through zero with an ε₂ under 2, or under 5 if that zero is sharp. The strongest peak of energy loss can lie far higher. Over 8 eV ε₁ often grazes zero, so the plasmon can be many eV wide, and another zero could have counted. Its energy hasn't been tested against measurement.", "The remaining notes are on the crystal's structure and ground state.", "r²SCAN puts the magnetic metals Cr, Fe and Co too low in energy beside many of their compounds, so one that has been made can seem unstable, most of all where that element is among its competing phases.", "r²SCAN can give a metal moments that are too large, or that the real one lacks, and can choose the wrong order."], "values": {"unscreened_plasma_energy_of_free_electrons_eV": 3.48, "least_unscreened_plasma_energy_over_polarisations_eV": 3.12, "polarisation_of_plasmon_and_onset": "along a", "lowest_plasmon_eV": 14.7, "interband_onset_eV": null, "reflectance_percent": {"450 nm": 53, "550 nm": 53, "633 nm": 54, "650 nm": 54}, "permittivity_at_633_nm": {"ε1": 0.3, "ε2": 20}, "interband_ε2": {"0.5 eV": 33, "0.75 eV": 25, "1 eV": 24, "1.25 eV": 27, "1.5 eV": 28, "2 eV": 20, "3 eV": 12, "5 eV": 8.5}, "colour_CIELAB": {"L*": 78, "a*": -1, "b*": 0, "C*": 1}, "sunlight_absorbed_by_an_opaque_piece_percent": 45, "daylight_through_a_10_nm_film_percent": 23, "width_of_hyperbolic_range_eV": 0.0, "absorption_of_a_small_sphere_in_water_um2_per_um3": {"400 to 700 nm": 16, "700 to 1350 nm": 4.7}, "mean_interband_ε2_from_800_to_2500_nm": 27}, "structure": {"cell": {"a": 4.086, "b": 10.35, "c": 6.977}, "sites": [["Y", "4c", 0, 0.0673, 0.25], ["Fe", "4c", 0, 0.7885, 0.25], ["Al", "8f", 0, 0.3498, 0.0559]], "relaxed_in": "r²SCAN", "starting_structure": "a calculated one from the Alexandria database"}, "ground_state": {"method": "r²SCAN", "program": "dft", "energy_above_hull_meV_per_atom": 105, "magnetic_order": "ferromagnetic"}, "notes_on_the_results": {"notes": ["The free electrons' plasma energy is 3.48 eV (4.0 along a, 3.2 along b and 3.1 along c). The plasmon is given for light polarised along a, where the crystal conducts best. That polarisation's ε₁ first rises through zero at 0.83 eV, but with an ε₂ of 27 that is too damped to count as a plasmon. The lowest zero that is sharp, or has little loss, is the plasmon at 14.70 eV.", "Up to 8 eV, the mean ε₂ of the transitions between bands has a local peak of 31 at 1.4 eV. For light polarised along a, the ε₂ of the transitions between bands is already over 1 at 0.3 eV, the lowest energy that is looked at, so no onset is given. A clear window, in which it stays under 1 just above the plasmon, is looked for only where the plasmon lies under 5 eV.", "At 633 nm, by axis, ε is −3.3 + 22i along a, 3.6 + 25i along b and 0.55 + 14i along c. Depending on the polarisation, it reflects 58% along a, 55% along b and 47% along c, a contrast of 11 points.", "The absorption of a small sphere of it in water has no strong, clear peak between 0.5 and 5 eV, but rises to 57 μm² per μm³ by 5 eV. The sphere's plasmon needs ε₁ near −3.5 and a small ε₂.", "From 3.40 eV to 5.10 eV, ε₁ is negative for one polarisation and positive for another, and that is the widest of several such stretches. But to count as hyperbolic it has to be larger in size than ε₂ in both, and no such range is 0.05 eV wide. Within that stretch it comes nearest at 4.08 eV, where ε is 1.2 + 9.3i along a, −1.5 + 9.0i along b and −1.1 + 7.2i along c."]}, "run_times": {"this_property": ["r²SCAN single point with independent-particle optics (8 atoms, 768 k-points, 100 bands, k·p interpolation between the k-points, spin-polarised): 60 s on 16 vCPUs (AMD EPYC)."]}}